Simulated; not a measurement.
{"formula": "ScAuSi", "space_group": "P-62m", "property": "orbital make-up of the electronic states", "method": {"name": "r²SCAN, with Löwdin's projections of the states", "program": "our DFT code", "known_error": "In our tests on 61 crystals, our DFT code and VASP agreed within 0.05 eV on a centre and 1 point on a share nine times in ten, but another choice of orbitals often changes a share by 10 to 60% of itself, and typically moves a centre by 0.1 eV, or by 0.3 for an early metal's d and 0.7 for a metal's p."}, "notes": ["Our DFT code projects the states on free atoms' orbitals, made orthogonal by Löwdin's method, and our own script averages over energy, so counts and shares are approximate.", "A shell's centre is the mean energy of the middle 80% of its filled states, over all its element's atoms, and its marks are the means around their 10% and 90% points. Its count includes its share of the bonds, so a formally empty shell has one too.", "Energies are from the Fermi level, and states are counted down to −12 eV, or −17 for Sc 3d and Si 3p. A shell may have gaps between its marks, so its centre is a mean and needn't be a level. Weight in a distant band can pull a mark far out, and the centre too.", "Densities of states are of both spins, and are converged to about 5%, except beside narrow peaks and in dips. Those at the Fermi level are averaged over about 0.1 eV, so beside a steep edge they take in its tail.", "The rest of the states lies in shells that aren't named, such as most elements' outer s, or in no orbital, as between the atoms. Most metals' empty p shells aren't projected on, so their neighbours' counts and shares take in part of that weight.", "The d shell of Sc is wide enough to take in part of the neighbours' states, so its weight in the filled states and at the Fermi level can be too high.", "These states are calculated without spin–orbit coupling, which would split Au 5d."], "structure": {"cell": {"a": 6.732, "c": 3.981}, "sites": [["Sc", "3f", 0.4147, 0, 0], ["Au", "3g", 0.7361, 0, 0.5], ["Si", "1a", 0, 0, 0], ["Si", "2d", "1/3", "2/3", 0.5]], "relaxed_in": "r²SCAN", "starting_structure": "a calculated one from the Open Quantum Materials Database"}, "values": {"filled_shells": {"Sc 3d": {"electrons_per_atom": 1.9, "centre_eV": -2.42, "lower_mark_eV": -7.0, "upper_mark_eV": -0.5}, "Au 5d": {"electrons_per_atom": 9.6, "centre_eV": -5.78, "lower_mark_eV": -7.1, "upper_mark_eV": -3.9}, "Si 3p": {"electrons_per_atom": 3.4, "centre_eV": -3.49, "lower_mark_eV": -6.9, "upper_mark_eV": -0.9}}, "states_at_the_fermi_level_per_eV_per_atom": 0.22, "mean_states_per_eV_per_atom_in_ranges_from_the_fermi_level": {"−1.5 to 0 eV": 0.43, "−0.3 to 0 eV": 0.21, "0 to 0.3 eV": 0.17, "0 to 1.5 eV": 0.54}, "shares_at_the_fermi_level_percent": {"Sc 3d": 65, "Si 3p": 19, "Au 5d": 7, "the rest": 8}, "states_at_the_fermi_level_per_eV_per_atom_of_its_element": {"Sc 3d": 0.43, "Au 5d": 0.046, "Si 3p": 0.12}}, "ground_state": {"method": "r²SCAN", "program": "our DFT code", "energy_above_hull_meV_per_atom": 9, "magnetic_order": "none"}, "notes_on_the_results": {"notes": ["Within 1.5 eV of the Fermi level the density of states, per eV and atom and averaged over about 0.1 eV, is highest (1.01) at +1.15 eV. Within 1.5 eV of the Fermi level it is lowest (0.15) at +0.20 eV.", "The remaining notes are on the crystal's structure and ground state.", "The crystal lies 9 meV per atom above another structure of this formula, a measured one (COD 1510292) in space group P-6m2."]}, "run_times": {"this_property": ["Our DFT code, r²SCAN single point with density of states (9 atoms, 324 k-points, 2,057-point k-mesh for the density of states): 88 s on 4 vCPUs (Intel Xeon)."]}}